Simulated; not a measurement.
{"formula": "KIr4O8", "space_group": "I4/m", "property": "plasma frequency and Fermi velocity", "method": {"name": "r²SCAN", "program": "The DFT code and BoltzTraP2 26.3.1", "known_error": "In our tests on 28 metals, its plasma frequencies missed the measured ones by 13% in the median and were mostly too high, most of all in the magnets Fe and FeSn, at 1.7 and 2.6 times the measured."}, "notes": ["BoltzTraP2 interpolated the bands from 527 irreducible k-points. The sums over the Fermi surface are at 300 K, without spin–orbit coupling. The plasma frequency is Drude's, unscreened. All electrons are taken to have one mean free path λ, which isn't calculated. Correlations that make electrons heavier are left out.", "These are the figures of the magnetic order that is given, and can change much with that order.", "The remaining notes are on the crystal's structure and ground state.", "Without a U, r²SCAN can turn an insulating oxide or halide with moments into a metal.", "The magnetic orders were compared without spin–orbit coupling, which is strong on Ir, and can change which is lowest.", "r²SCAN can give a metal moments that are too large, or that the real one lacks, and can choose the wrong order."], "caution": "The crystal's structure or ground state is in some doubt; see the notes after the results.", "values": {"plasma_frequency_eV": 1.18, "rms_fermi_velocity_1e5_m_per_s": 1.51, "resistivity_times_mean_free_path_1e-16_ohm_m2": 56.6, "lowest_plasma_frequency_eV": 0.9, "highest_plasma_frequency_eV": 1.6, "resistivity_times_mean_free_path_along_best_axis_1e-16_ohm_m2": 33.2, "resistivity_times_mean_free_path_along_worst_axis_1e-16_ohm_m2": 87.3, "spin_polarisation_of_current_percent": -99}, "structure": {"cell": {"a": 9.981, "c": 3.183}, "sites": [["K", "2a", 0, 0, 0], ["Ir", "8h", 0.1473, 0.3321, 0], ["O", "8h", 0.0481, 0.657, 0], ["O", "8h", 0.299, 0.6508, 0]], "relaxed_in": "r²SCAN", "starting_structure": "a measured one from the Crystallography Open Database"}, "ground_state": {"method": "r²SCAN", "program": "dft", "energy_above_hull_meV_per_atom": 15, "magnetic_order": "ferromagnetic", "kind_of_order_is_decided_in_this_method": false}, "notes_on_the_results": {"notes": ["The plasma frequency is 0.90 eV in the ab plane and 1.60 along c, with a root mean square of 1.18.", "The resistivity times λ is 87.3 × 10⁻¹⁶ Ω m² in the ab plane and 33.2 along c, with a harmonic mean of 56.6.", "The mean plasma frequency is 0.07 eV for the majority spin and 1.18 eV for the minority spin, which add in squares. In these sums the two spins have 0.02 and 0.27 states per eV and atom, with root-mean-square velocities of 0.39 and 1.55 × 10⁵ m/s. With one relaxation time, the current's spin polarisation is 99%, in favour of the minority spin.", "The remaining notes are on the crystal's structure and ground state.", "The magnetic order is undecided, since the lowest states are too close to rank with confidence.", "Spin–orbit coupling takes the ground state's largest spin moment from 0.34 to 0.17 μB."]}, "run_times": {"this_property": ["r²SCAN single point with band energies, 5 runs (13 atoms, 648 k-points, spin-polarised): from 27 s (bands at 91 k-points) to 37 s (bands at 320 k-points) on 16 vCPUs (AMD EPYC), summing to 2.6 min.", "BoltzTraP2, band interpolation and Boltzmann transport, 3 runs (13 atoms, 7 bands): from 4 s (214 irreducible k-points) to 5 s (527 irreducible k-points) on 4 vCPUs, summing to 14 s.", "Together these used 42 vCPU-minutes."]}}